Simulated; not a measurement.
{"formula": "NiO2", "space_group": "R-3m", "property": "refractive index and optical absorption", "method": {"name": "r²SCAN+U+rVV10 by independent particles, moved to HSE06's gap, without excitons, local fields, phonons or spin–orbit coupling", "program": "dft"}, "notes": ["Local fields would lower the index and the absorption most for light polarised perpendicular to its layers. In our tests on four layered semiconductors, that index less the one within the layers was 0.2 to 0.6 too high, so a large birefringence may be half the real one, and a small one many times too small or of the wrong sign.", "The onsets share the error of HSE06's gap. In our tests on eight compounds of Cr, Fe, Co or Ni without moments, HSE06's gap was always wider than the measured one, by 0.5 to 2.3 eV, about as much as it lay above plain r²SCAN's.", "Coordinates of k are in the reciprocal axes of the conventional cell.", "The remaining notes are on the crystal's structure and ground state.", "In a compound of low-spin Fe, Co or Ni without moments, the gap in r²SCAN+U+rVV10 can be too wide as well as too narrow."], "caution": "Some of these results are doubtful; see the notes after them.", "structure": {"cell": {"a": 2.764, "c": 14.424}, "sites": [["Ni", "3a", 0, 0, 0], ["O", "6c", 0, 0, 0.399]], "relaxed_in": "r²SCAN+U+rVV10 (U = 2.4 eV on Ni)", "starting_structure": "a calculated one from the Alexandria database"}, "values": {"refractive_index_at_long_wavelengths": 2.81, "electronic_permittivity": 7.91, "refractive_index_at_589_nm": 3.15, "refractive_index_at_589_nm_by_polarisation": {"across c": 3.41, "along c": 2.55}, "birefringence_at_long_wavelengths": 0.673, "birefringence_at_589_nm": 0.859, "abbe_number": 6.1, "onset_of_direct_absorption_at_1_per_μm_eV": 2.96, "onset_above_band_gap_eV": 0.26, "onset_of_direct_absorption_at_10_per_μm_eV": 3.03, "direct_absorption_at_589_nm_per_μm": 0, "efficiency_of_an_ideal_solar_cell_0.5_μm_thick_by_direct_absorption_percent": 4.6}, "ground_state": {"method": "r²SCAN+U+rVV10", "program": "dft", "energy_above_hull_meV_per_atom": 173, "magnetic_order": "none"}, "notes_on_the_results": {"notes": ["The shift to HSE06's gap, of 1.05 eV, is probably set by d or f levels. It would then be false for the other transitions, and this spectrum far from the real one.", "Every transition is moved up by 1.05 eV, which makes the least direct gap 2.96 eV, as in HSE06. The band gap in HSE06 is 2.70 eV, and without phonons nothing is absorbed between the two.", "The transition across r²SCAN+U+rVV10's least direct gap, at a point near k = (0, 0.25, 0.61), is weak: its Kane energy 2|p|²/m is 0.58 eV, as a mean over polarisations (0.65 across c and 0.43 along c). The first transition at that point whose mean Kane energy is 1 eV or more lies 0.71 eV higher. But absorption is strong just above that gap, so the transition across the least direct gap doesn't describe the edge.", "Up to 10 eV, the mean ε₂, smoothed by 0.1 eV, has 6 peaks, of which the lowest in energy and the most prominent are 22 at 3.9 eV, 20 at 4.6 eV, 4.6 at 6.8 eV and 2.3 at 9.0 eV.", "Sunlight (AM1.5G) offers 4.0 mA/cm² above the band gap of 2.70 eV, of which a film 500 nm thick on a mirror, with no reflection at its front, absorbs 2.1 by direct transitions. With only the radiative loss of a perfect absorber with that gap, a film's efficiency would be 4.6%.", "If this gap lies between the filled and the empty d levels of Ni, HSE06 may overstate it, since in pyrite it sets such levels over 1 eV farther apart than GW does (Zhang and Jiang, 2021, Front. Chem. 9, 747972). The onsets would then be too high, and the index too low.", "The remaining notes are on the crystal's structure and ground state.", "Another structure of this formula, one from the Materials Project in space group R-3m too but with its atoms arranged differently, lies 17 meV per atom below the crystal."], "on_the_method": {"known_error": "In our test on pyrite, in which so large a shift was set by d levels, this method put the edge of absorption over 1 eV too high."}}, "run_times": {"this_property": ["HSE06 single point with band energies (3 atoms, 256 k-points, bands at 3 k-points): 9 s on 16 vCPUs (AMD EPYC).", "r²SCAN+U+rVV10 single point with independent-particle optics (3 atoms, 1,323 k-points, 29 bands, k·p interpolation between the k-points): 19 s on 4 vCPUs (AMD EPYC).", "r²SCAN+U+rVV10 single point with independent-particle optics (3 atoms, 1,323 k-points, 1 k-point for the optics, 10 empty bands): 8 s on 4 vCPUs (AMD EPYC).", "Together these used 4.2 vCPU-minutes."]}}